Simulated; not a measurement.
{"formula": "CoF2", "space_group": "P4_2/mnm", "property": "infrared spectrum", "method": {"name": "r²SCAN+U (U = 2.3 eV on Co), from the harmonic vibrations at Γ and the Born charges, with those charges from Berry phases, and with the electronic permittivity in HSE06", "program": "dft", "known_error": "In our tests of r²SCAN on 200 measured infrared and Raman lines of 41 crystals, half of the frequencies were within 1.6% and nine in ten within 7%, soft ones worst, but no intensity was compared with a measurement; none of those tests was on a magnet."}, "notes": ["In our tests HSE06's electronic permittivity was 5% below the measured one in MnO, and 7 to 25% below PBEsol+U's in four oxides.", "By symmetry, the optical modes are A1g + B1g + B2g + Eg, seen in Raman spectra alone; A2u + 3Eu, seen in infrared spectra alone; and A2g + 2B1u, seen in neither.", "The lines are at their harmonic, transverse frequencies. Stability away from Γ wasn't calculated. Intensities are areas, averaged over directions and for a mole of the formula as it's written. A relative one has the largest as 100, and is null where symmetry forbids the line. Brackets give the direction of the field that is absorbed. Only the main shares of the kinetic energy are given. A line with no motion named may still stretch bonds.", "The remaining notes are on the crystal's structure and ground state.", "In our tests on five chlorides and bromides, the gap in r²SCAN with a U was up to 1.5 eV too narrow. We have tested no fluoride, whose gap may be several eV too narrow.", "r²SCAN+U can choose the wrong magnetic order, or give one to a crystal that really has none."], "values": {"infrared_active_lines": 4, "strongest_line_cm-1": 411, "its_intensity_km_per_mol": 329, "total_intensity_km_per_mol": 672, "highest_polar_longitudinal_frequency_cm-1": 533, "lines": [{"frequency_cm-1": 57, "symmetry": "B1g", "relative_intensity": null, "raman_active": true, "kinetic_energy": "F 100%"}, {"frequency_cm-1": 161, "symmetry": "B1u", "relative_intensity": null, "raman_active": false, "kinetic_energy": "Co 78%, F 22%"}, {"frequency_cm-1": 180, "symmetry": "Eu (⊥ c)", "relative_intensity": 32, "raman_active": false, "kinetic_energy": "F 73%, Co 27%"}, {"frequency_cm-1": 223, "symmetry": "A2g", "relative_intensity": null, "raman_active": false, "kinetic_energy": "F 100%"}, {"frequency_cm-1": 269, "symmetry": "Eg", "relative_intensity": null, "raman_active": true, "kinetic_energy": "F 100%"}, {"frequency_cm-1": 273, "symmetry": "Eu (⊥ c)", "relative_intensity": 3, "raman_active": false, "kinetic_energy": "Co 94%"}, {"frequency_cm-1": 363, "symmetry": "A2u (∥ c)", "relative_intensity": 69, "raman_active": false, "kinetic_energy": "F 61%, Co 39%", "motion": "stretches Co–F"}, {"frequency_cm-1": 383, "symmetry": "A1g", "relative_intensity": null, "raman_active": true, "kinetic_energy": "F 100%", "motion": "stretches Co–F"}, {"frequency_cm-1": 386, "symmetry": "B1u", "relative_intensity": null, "raman_active": false, "kinetic_energy": "F 78%, Co 22%", "motion": "stretches Co–F"}, {"frequency_cm-1": 411, "symmetry": "Eu (⊥ c)", "relative_intensity": 100, "raman_active": false, "kinetic_energy": "F 82%, Co 18%", "motion": "stretches Co–F"}, {"frequency_cm-1": 516, "symmetry": "B2g", "relative_intensity": null, "raman_active": true, "kinetic_energy": "F 100%", "motion": "stretches Co–F"}]}, "structure": {"cell": {"a": 4.69, "c": 3.189}, "sites": [["Co", "2a", 0, 0, 0], ["F", "4f", 0.3043, 0.3043, 0]], "relaxed_in": "r²SCAN+U (U = 2.3 eV on Co)", "starting_structure": "a measured one from the Crystallography Open Database"}, "ground_state": {"method": "r²SCAN+U", "program": "dft", "energy_above_hull_meV_per_atom": 0, "magnetic_order": "antiferromagnetic"}, "notes_on_the_results": {"notes": ["The Born charges, as means over directions and each element's atoms, are 2.24 for Co and −1.12 for F."]}, "run_times": {"this_property": ["r²SCAN+U finite-difference Γ-point phonons with their ground state (6 atoms, 175 k-points, spin-polarised): 85 s on 16 vCPUs (AMD EPYC).", "r²SCAN+U single point with Berry-phase polarisation, 6 runs (6 atoms, 175 k-points, spin-polarised): 16 to 76 s each on 4 vCPUs (AMD EPYC), summing to 3.2 min.", "HSE06 single point (6 atoms, 45 k-points, spin-polarised): 16 s on 16 vCPUs (AMD EPYC).", "HSE06 DFPT permittivity and Born charges with their ground state (6 atoms, 45 k-points, 96-point k-mesh for the field's response in a reduced basis, 36-point k-mesh for the exact exchange in that response, spin-polarised): 8.4 min on 16 vCPUs (AMD EPYC).", "Together these used 2.9 vCPU-hours."]}}